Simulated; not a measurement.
{"formula": "CaSnIrO6", "space_group": "P-31c", "property": "surface energy and band edges", "of": {"face": "(1 0 -1 2)", "termination": "2 O, with O at 0.17 Å beneath it as cut"}, "method": {"name": "r²SCAN on a slab, with HSE06 for the band edges that are marked so", "program": "dft"}, "notes": ["The cut breaks 5.6 Ca–O (2.38 Å), 2.8 Ir–O (1.93 Å) and 2.8 Sn–O (2.07 Å) bonds per nm², for the two new faces together.", "The slab is bare and stoichiometric. A learned potential (PET-OMat) chose its cut and starting positions, from which r²SCAN relaxed it, with its middle held.", "The values leave out spin–orbit coupling.", "The remaining notes are on the crystal's structure and ground state.", "The magnetic orders were compared without spin–orbit coupling, which is strong on Ir, and can change which is lowest.", "r²SCAN can choose the wrong magnetic order, or give one to a crystal that really has none."], "caution": "Some of these results are doubtful; see the notes after them.", "structure": {"cell": {"a": 5.291, "c": 9.866}, "sites": [["Ca", "2b", 0, 0, 0], ["Sn", "2c", "1/3", "2/3", 0.25], ["Ir", "2d", "2/3", "1/3", 0.25], ["O", "12i", 0.0196, 0.3752, 0.6412]], "relaxed_in": "r²SCAN", "starting_structure": "a calculated one from the Alexandria database", "slab": {"atoms": 108, "thickness_A": 20.1, "surface_cell": {"a": 5.3, "b": 13.46, "gamma": 90.0}}}, "values": {"surface_energy_J_per_m2": null, "ionisation_energy_eV": null, "electron_affinity_eV": null}, "ground_state": {"method": "r²SCAN", "program": "dft", "energy_above_hull_meV_per_atom": 42, "magnetic_order": "antiferromagnetic", "kind_of_order_is_decided_in_this_method": false}, "notes_on_the_results": {"notes": ["The slab, or the cell that it's set against, may not have kept the crystal's state of spins and orbitals, since the slab has under a quarter of that cell's gap. So its figures are unreliable, and none is given as a value.", "The remaining notes are on the crystal's structure and ground state.", "The magnetic order is undecided, since the states that were compared may fill their orbitals differently.", "Without a U, the gap in r²SCAN of a compound with moments on an open d shell can be several times too narrow."], "on_the_method": {"known_error": "None applies, since it gives no value."}}, "run_times": {"this_property": ["The learned potential PET-OMat, first guess at the structure, which DFT may not use (36 atoms): 14 s on 4 vCPUs (Intel Xeon).", "The learned potential PET-OMat, screening and relaxations of candidate slabs, 4 runs: from 71 s (at most 96 atoms, 1 face) to 13 min (at most 200 atoms, 9 faces) on 16 vCPUs, summing to 18 min.", "r²SCAN relaxation in a fixed cell, 6 runs (spin-polarised, cell with vacuum): from 1.7 min (72 atoms, 15 k-points, 6 steps) to 3.8 min (108 atoms, 10 k-points, 7 steps) on 16 vCPUs (AMD EPYC), summing to 17 min.", "r²SCAN single point, 15 runs (spin-polarised): from 16 s (36 atoms, 72 k-points) to 31 min (108 atoms, 66 k-points, cell with vacuum) on 16 vCPUs, summing to 81 min.", "r²SCAN single point with band energies, 5 runs (spin-polarised): from 10 s (36 atoms, 16 k-points, bands at 1 k-point) to 12 min (108 atoms, 18 k-points, bands at 22 k-points, cell with vacuum) on 16 vCPUs, summing to 26 min.", "HSE06 single point with band energies (36 atoms, 16 k-points, bands at 3 k-points, spin-polarised): 2.3 min on 16 vCPUs (Intel Xeon).", "HSE06 single point, 3 runs (72 atoms, 8 k-points, spin-polarised, cell with vacuum): 13 to 17 min each on 16 vCPUs, summing to 45 min.", "Together these used 51 vCPU-hours.", "These runs were for 4 cuts of its faces together."]}}